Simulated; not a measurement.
{"formula": "Sc6Sb5Se", "space_group": "C2/m", "property": "plasma frequency and Fermi velocity", "method": {"name": "r²SCAN", "program": "The DFT code and BoltzTraP2 26.3.1", "known_error": "In our tests on 28 metals, its plasma frequencies missed the measured ones by 13% in the median and were mostly too high, most of all in the magnets Fe and FeSn, at 1.7 and 2.6 times the measured."}, "notes": ["BoltzTraP2 interpolated the bands from 205 irreducible k-points. The sums over the Fermi surface are at 300 K, without spin–orbit coupling. The plasma frequency is Drude's, unscreened. All electrons are taken to have one mean free path λ, which isn't calculated. Correlations that make electrons heavier are left out."], "values": {"plasma_frequency_eV": 3.01, "rms_fermi_velocity_1e5_m_per_s": 6.05, "resistivity_times_mean_free_path_1e-16_ohm_m2": 33.5, "lowest_plasma_frequency_eV": 2.96, "highest_plasma_frequency_eV": 3.09, "resistivity_times_mean_free_path_along_best_axis_1e-16_ohm_m2": 31.1, "resistivity_times_mean_free_path_along_worst_axis_1e-16_ohm_m2": 35.4}, "structure": {"cell": {"a": 7.132, "b": 12.329, "c": 7.123, "beta": 109.55}, "sites": [["Sc", "4i", 0.2562, 0, 0.7501], ["Sc", "8j", 0.2451, 0.3364, 0.7453], ["Sb", "2a", 0, 0, 0], ["Sb", "4g", 0, 0.3306, 0], ["Sb", "4h", 0, 0.166, 0.5], ["Se", "2d", 0, 0.5, 0.5]], "relaxed_in": "r²SCAN", "starting_structure": "a calculated one from the Alexandria database"}, "ground_state": {"method": "r²SCAN", "program": "dft", "energy_above_hull_meV_per_atom": 3, "magnetic_order": "none"}, "notes_on_the_results": {"notes": ["The plasma frequency is 3.09 eV at 7° from the normal to the bc plane, 2.98 at 7° from c and 2.96 along b, with a root mean square of 3.01.", "The resistivity times λ is 31.1 × 10⁻¹⁶ Ω m² at 3° from the normal to the bc plane, 34.3 at 3° from c and 35.4 along b, with a harmonic mean of 33.5."]}, "run_times": {"this_property": ["r²SCAN single point with band energies, 3 runs (12 atoms, 180 k-points): from 12 s (bands at 84 k-points) to 22 s (bands at 205 k-points) on 16 vCPUs (AMD EPYC), summing to 54 s.", "BoltzTraP2, band interpolation and Boltzmann transport, 2 runs (12 atoms, 6 bands): 3 s (84 irreducible k-points) and 3 s (205 irreducible k-points) on 4 vCPUs (AMD EPYC).", "Together these used 15 vCPU-minutes."]}}